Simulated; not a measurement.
{"formula": "InGaAs2", "space_group": "P-4m2", "property": "surface energy and band edges", "of": {"face": "(0 0 1)", "termination": "half a plane of Ga, with As at 1.36 Å beneath it as cut"}, "method": {"name": "r²SCAN+rVV10 on a slab, with HSE06 for the band edges that are marked so", "program": "dft", "known_error": "In our tests on ten faces, ionisation energies were on average 0.4 eV off in HSE06 and 0.8 in r²SCAN, and up to 1.1 and 1.7 too low (MgO), and seven faces' affinities 0.3 and 0.4 eV off on average, and up to 0.9 and 1.2; the surface energy is untested."}, "notes": ["The cut leaves half of one plane on each side, and a face that ends in a whole plane can have very different values.", "The cut breaks 11.7 Ga–As (2.47 Å) bonds per nm², for the two new faces together.", "The slab is bare and stoichiometric. A learned potential (PET-OMat) chose its cut and starting positions, from which r²SCAN+rVV10 relaxed it, with its middle held. A reconstruction may have been missed."], "caution": "Some of these results are doubtful; see the notes after them.", "structure": {"cell": {"a": 4.136, "c": 5.898}, "sites": [["In", "1a", 0, 0, 0], ["Ga", "1c", 0.5, 0.5, 0.5], ["As", "2g", 0, 0.5, 0.2702]], "relaxed_in": "r²SCAN+rVV10", "starting_structure": "a calculated one from the Materials Project", "slab": {"atoms": 32, "thickness_A": 23.6, "surface_cell": {"a": 5.85, "b": 5.85, "gamma": 90.0}}}, "values": {"surface_energy_J_per_m2": 0.9, "ionisation_energy_eV": 4.88, "electron_affinity_eV": 4.53, "ionisation_energy_hse06_eV": 5.0, "electron_affinity_hse06_eV": 4.3, "gap_at_face_eV": 0.35, "tensile_surface_stress_averaged_over_directions_N_per_m": 0.0, "outer_atoms_move_out_from_slab_middle_A": {"Ga": -1.19}}, "ground_state": {"method": "r²SCAN+rVV10", "program": "dft", "energy_above_hull_meV_per_atom": 23, "magnetic_order": "none"}, "notes_on_the_results": {"notes": ["Relaxing moves Ga atoms by up to 1.2 Å, so the values are of a face that has rearranged, and may no longer end as it was cut.", "Another cut of this face gives 1.01 J/m².", "The remaining notes are on the crystal's structure and ground state.", "Another structure of this formula, one from Alexandria in space group I-42d, lies 15 meV per atom below the crystal.", "In r²SCAN+rVV10, a gap as narrow as this crystal's is often half the real one, or less."]}, "run_times": {"this_property": ["The learned potential PET-OMat, first guess at the structure, which DFT may not use (4 atoms): 8 s on 4 vCPUs (AMD EPYC).", "The learned potential PET-OMat, screening and relaxations of candidate slabs, 3 runs (at most 128 atoms): from 32 s (1 face) to 2.1 min (12 faces) on 16 vCPUs (AMD EPYC), summing to 3.3 min.", "r²SCAN+rVV10 single point, 13 runs: from 5 s (4 atoms, 315 k-points) to 91 s (24 atoms, 35 k-points, cell with vacuum) on 4 vCPUs, summing to 6.8 min.", "r²SCAN+rVV10 single point, 3 runs (cell with vacuum): from 17 s (32 atoms, 25 k-points) to 60 s (40 atoms, 20 k-points) on 16 vCPUs, summing to 95 s.", "r²SCAN+rVV10 relaxation in a fixed cell, 4 runs (cell with vacuum): from 13 s (16 atoms, 24 k-points, 4 steps) to 26 s (24 atoms, 16 k-points, 5 steps) on 16 vCPUs (AMD EPYC), summing to 75 s.", "r²SCAN+rVV10 relaxation in a fixed cell, 2 runs (cell with vacuum, 5 steps): 5 s (24 atoms, 24 k-points) and 5 s (40 atoms, 12 k-points) on one H100 GPU.", "r²SCAN+rVV10 relaxation in a fixed cell, 2 runs (cell with vacuum, 5 steps): 69 s (24 atoms, 16 k-points) and 1.7 min (28 atoms, 12 k-points) on 4 vCPUs (Intel Xeon 6975P-C).", "r²SCAN+rVV10 single point with band energies, 4 runs (cell with vacuum): from 30 s (32 atoms, 25 k-points, bands at 17 k-points) to 81 s (40 atoms, 20 k-points, bands at 22 k-points) on 16 vCPUs (AMD EPYC), summing to 3.7 min.", "r²SCAN+rVV10 single point with band energies (4 atoms, 245 k-points, bands at 1 k-point): 3 s on 4 vCPUs (AMD EPYC 9R45).", "HSE06 single point with band energies (4 atoms, 245 k-points, bands at 1 k-point): 12 s on 16 vCPUs (AMD EPYC).", "HSE06 single point, 4 runs (cell with vacuum): from 3.7 min (24 atoms, 9 k-points) to 15 min (28 atoms, 6 k-points) on 16 vCPUs (AMD EPYC), summing to 26 min.", "Together these used 10 vCPU-hours and 10 s of an H100.", "These runs were for 4 cuts of its faces together."]}}